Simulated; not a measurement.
{"formula": "LiNiP", "space_group": "Pnma", "property": "band gap", "method": {"name": "HSE06, without phonons or spin–orbit coupling", "program": "dft", "known_error": "In our tests HSE06 closed several narrow gaps, of up to 0.3 eV, and an optical one of 0.75 eV. A zero can also be false where the real crystal has a lower symmetry."}, "values": {"band_gap_eV": 0.0}, "structure": {"cell": {"a": 6.19, "b": 3.7, "c": 6.427}, "sites": [["Li", "4c", 0.0078, 0.25, 0.1712], ["Ni", "4c", 0.1435, 0.25, 0.5583], ["P", "4c", 0.2902, 0.25, 0.8749]], "relaxed_in": "r²SCAN", "starting_structure": "a guess, made by putting other elements into another crystal's structure, and relaxing or resizing it with learned potentials"}, "ground_state": {"method": "r²SCAN", "program": "dft", "energy_above_hull_meV_per_atom": 0, "band_gap_eV": 0.0, "magnetic_order": "none"}, "run_times": {"this_property": ["HSE06 single point with band energies (12 atoms, 108 k-points, bands at 6 k-points): 51 s on 16 vCPUs (Intel Xeon)."]}}